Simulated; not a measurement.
{"formula": "Sc2Mn3Ir", "space_group": "C2/m", "property": "orbital make-up of the electronic states", "method": {"name": "r²SCAN, with Löwdin's projections of the states", "program": "our DFT code", "known_error": "In our tests on 61 crystals, our DFT code and VASP agreed within 0.05 eV on a centre and 1 point on a share nine times in ten, but another choice of orbitals often changes a share by 10 to 60% of itself, and typically moves a centre by 0.1 eV, or by 0.3 for an early metal's d and 0.7 for a metal's p."}, "notes": ["Our DFT code projects the states on free atoms' orbitals, made orthogonal by Löwdin's method, and our own script averages over energy, so counts and shares are approximate.", "A shell's centre is the mean energy of the middle 80% of its filled states, over all its element's atoms, and its marks are the means around their 10% and 90% points. Its count includes its share of the bonds, so a formally empty shell has one too.", "Energies are from the Fermi level, and states are counted down to −12 eV, or −17 for Sc 3d. A shell may have gaps between its marks, so its centre is a mean and needn't be a level. Weight in a distant band can pull a mark far out, and the centre too.", "Densities of states are of both spins, and are converged to about 5%, except beside narrow peaks and in dips. Those at the Fermi level are averaged over about 0.1 eV, so beside a steep edge they take in its tail.", "The rest of the states lies in shells that aren't named, such as most elements' outer s, or in no orbital, as between the atoms. Most metals' empty p shells aren't projected on, so their neighbours' counts and shares take in part of that weight.", "The d shell of Sc is wide enough to take in part of the neighbours' states, so its weight in the filled states and at the Fermi level can be too high.", "These states are calculated without spin–orbit coupling, which would split Ir 5d.", "The remaining notes are on the crystal's structure and ground state.", "r²SCAN can give a metal moments that are too large, or that the real one lacks, and can choose the wrong order.", "r²SCAN's large moments on Mn made several metals' volumes over 5% too large in our tests."], "caution": "The crystal's structure or ground state is in some doubt; see the notes after the results.", "values": {"filled_shells": {"Sc 3d": {"electrons_per_atom": 1.9, "centre_eV": -1.81, "lower_mark_eV": -4.3, "upper_mark_eV": -0.3}, "Mn 3d": {"electrons_per_atom": 5.7, "centre_eV": -2.9, "lower_mark_eV": -4.4, "upper_mark_eV": -0.9}, "Ir 5d": {"electrons_per_atom": 8.1, "centre_eV": -3.1, "lower_mark_eV": -4.5, "upper_mark_eV": -1.4}}, "states_at_the_fermi_level_per_eV_per_atom": 0.74, "mean_states_per_eV_per_atom_in_ranges_from_the_fermi_level": {"−1.5 to 0 eV": 0.8, "−0.3 to 0 eV": 0.69, "0 to 0.3 eV": 0.87, "0 to 1.5 eV": 1.01}, "shares_at_the_fermi_level_percent": {"Mn 3d": 43, "Sc 3d": 34, "Ir 5d": 5, "the rest": 18}, "states_at_the_fermi_level_per_eV_per_atom_of_its_element": {"Sc 3d": 0.75, "Mn 3d": 0.64, "Ir 5d": 0.2}}, "structure": {"cell": {"a": 8.618, "b": 5.236, "c": 5.213, "beta": 123.91}, "sites": [["Sc", "4i", 0.3739, 0, 0.6214], ["Mn", "2a", 0, 0, 0], ["Mn", "4e", 0.25, 0.25, 0], ["Ir", "2c", 0, 0, 0.5]], "relaxed_in": "r²SCAN", "starting_structure": "a calculated one from the Alexandria database"}, "ground_state": {"method": "r²SCAN", "program": "our DFT code", "energy_above_hull_meV_per_atom": 0, "magnetic_order": "ferrimagnetic", "kind_of_order_is_decided_in_this_method": false}, "notes_on_the_results": {"notes": ["Within 1.5 eV of the Fermi level the density of states, per eV and atom and averaged over about 0.1 eV, is highest (1.36) at +1.15 eV. Within 1.5 eV of the Fermi level it is lowest (0.62) at −0.30 eV.", "The remaining notes are on the crystal's structure and ground state.", "The magnetic order is undecided, since most of the net moment is that of Mn spins, alone or in chains or layers, on which the other spins' couplings largely cancel, and no order was obtained that differs only in that these alternate.", "A non-collinear magnetic order, of which none was calculated, is likely to be lower.", "The starting and relaxed structures are both distorted forms of one more symmetric crystal, but about different axes of it. The given structure, and any values by direction, are those of one domain of that distortion. A mixture of domains, or warmth, could average the distortion out."]}, "run_times": {"this_property": ["Our DFT code, r²SCAN single point with density of states (6 atoms, 648 k-points, 3,840-point k-mesh for the density of states, spin-polarised): 65 s on 16 vCPUs (AMD EPYC)."]}}